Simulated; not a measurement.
{"formula": "Ba2MgIn2P4", "space_group": "C2/m", "property": "spin–orbit splittings at the band edges", "method": {"name": "r²SCAN with spin–orbit coupling", "program": "dft", "known_error": "In our tests on 11 semiconductors with no atom heavier than tellurium, r²SCAN's split-off energies were typically 5% under the measured ones (in Carrier and Wei, arXiv:cond-mat/0403409), while its gaps are usually too narrow, and its spin splittings have had only one test against measurement (Sakano et al., arXiv:1205.3005)."}, "notes": ["The bands, and so the gap, were made self-consistent with spin–orbit coupling, with no atom moved.", "The crystal has an inversion, which with time reversal keeps every level twofold, so no band's spins are split.", "Coordinates of k are in the reciprocal axes of the conventional cell."], "caution": "The crystal's structure or ground state is in some doubt; see the notes after the results.", "structure": {"cell": {"a": 16.054, "b": 4.069, "c": 7.398, "beta": 107.67}, "sites": [["Ba", "4i", 0.1194, 0, 0.5413], ["Mg", "2a", 0, 0, 0], ["In", "4i", 0.3354, 0, 0.9997], ["P", "4i", 0.2212, 0, 0.2142], ["P", "4i", 0.4848, 0, 0.2342]], "relaxed_in": "r²SCAN+rVV10", "starting_structure": "a calculated one from the Alexandria database"}, "values": {"r²SCAN_gap_without_the_coupling_eV": 0.71, "r²SCAN_gap_with_the_coupling_eV": 0.72, "valence_top_at": "near k = (0.04, 0.38, 0)", "conduction_bottom_at": "near k = (0.94, 0, −0.47)", "valence_spin_splitting_meV": 0, "valence_spin_splitting_coefficient_α_eV_Å": 0, "conduction_spin_splitting_meV": 0, "conduction_spin_splitting_coefficient_α_eV_Å": 0}, "ground_state": {"method": "r²SCAN+rVV10", "program": "dft", "energy_above_hull_meV_per_atom": 71, "magnetic_order": "none"}, "notes_on_the_results": {"notes": ["Without the coupling, neither edge is a threefold level that lies clear of the other bands, so no split-off energy is given.", "The remaining notes are on the crystal's structure and ground state.", "At its size, the gap in r²SCAN+rVV10 is typically 20 to 40% too narrow, by our tests, and can be under half the real one."]}, "run_times": {"this_property": ["r²SCAN single point, 2 runs (9 atoms): 7 s (48 k-points) and 19 s (200 k-points) on 4 vCPUs (AMD EPYC).", "r²SCAN single point with band energies (9 atoms, 120 k-points, bands at 182 k-points): 15 s on 16 vCPUs (AMD EPYC).", "r²SCAN single point with band energies, 2 runs (9 atoms, 120 k-points): 12 s (bands at 15 k-points) and 16 s (bands at 37 k-points) on 4 vCPUs (AMD EPYC).", "r²SCAN+SOC single point with band energies (9 atoms, 80 k-points, with a search for the band edges over many further k-points): 17 s on 16 vCPUs (AMD EPYC).", "Together these used 12 vCPU-minutes."]}}